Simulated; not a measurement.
{"material": "amorphous SiO₂/largely crystalline HfO₂ with an oxide layer of 50% Dy and 50% La, at 3.6×10¹⁴ cations/cm²", "family": "thinner and thicker dipole layers between amorphous silica and largely crystalline hafnia", "design": {"dopant": "La", "codopant": "Dy", "share": 50, "cations": 4}, "added_cations_1e14_per_cm2": {"Dy": 1.81, "La": 1.81}, "method": "Learned potentials made this structure. NEP89 quenched the two films, and PET-MAD relaxed them, and then, with every mass set to 25 u, melted the middle of the stack at 5000 K, held it at 3200 K for 4.5 ps, cooled it to 1400 K in 9 ps and then to 100 K, and relaxed it. r²SCAN in our DFT code at 500 eV (PAW, Γ point, dipole correction) then relaxed it for up to 12 steps, towards 0.12 eV/Å. Atoms tagged 0 stayed where the potentials put them, and those tagged 2 moved as one body. The undoped stacks' and crystalline oxides' values were calculated beforehand in our DFT code, with the same PAW files. A threshold shift is the vacuum step of a blank, which is the same stack with a layer of HfO₂, less this stack's. The learned potential is poor for open 4f shells, so it melted Y in place of Dy, and only the DFT relaxation tells the two apart. There Dy is trivalent, with its 4f electrons held in the core, so their levels are left out of the gap. The blank's layer has as many cations as this one. What HSE06 adds to the blank is taken from a blank with eight. No cell was tested for whether bonds still join the silica to the hafnia.", "check_against_measurements": "At this dose the method failed its check. With La, Al and Y, mean shifts from the blank were 0.165 V off, where predicting no shift gives 0.166, though the three came out in the measured order. From the stack with no layer, which wasn't the check's zero, they were 0.05 V off. The measured values were interpolated or scaled from other doses, and the other elements and quantities are unchecked at this one. Measured with Dy alone, in other stacks: about −0.25 V from a 1 nm cap, of which an unknown share reached the interface (Van Elshocht et al., Journal of Vacuum Science and Technology B 27, 209, 2009). Measured with La alone, in other stacks: −55 mV for each 10¹⁴/cm² (Suarez-Segovia et al., IEEE Electron Device Letters), and −0.35 V from a cap of unknown dose (Sato et al., VLSI Symposium 2008).", "limits": "There is no silicon channel, gate metal or fixed charge, and the layer was put at the interface by hand. The potentials have no explicit long-range electrostatics. PET-MAD's energies favour large dipoles more than r²SCAN's do, so it probably exaggerates differences between layers. The slab's free faces can set its gap. The melt's height is fixed by an assumed volume for each oxide, which the added thickness mostly repeats.", "note": "This is one small glass. Its step scatters from glass to glass by 0.6 to 1.2 V, depending on the layer, so only the mean of many is a prediction. A state's shares are as our DFT code divides it among the atoms, and another division would give other shares.", "caution": "Some of these results are doubtful; see the notes after them.", "zero_of_the_shifts": "The blank only adds HfO₂ to HfO₂, which should shift nothing, yet its vacuum step lies 0.21 ± 0.05 V from that of the stack with no layer, for an unknown cause. So the zero of these shifts is unsure by about that much, and those from the blank were mostly more negative than the measured ones.", "threshold_shift_of_all_cells_V": {"mean": -0.312, "standard_error": 0.072, "cells": 128, "mean_from_the_stack_with_no_layer": -0.099}, "r2SCAN": {"vacuum_step_hafnia_less_silica_eV": -0.26, "slab_gap_eV": 4.141, "highest_filled_state_shares": {"O": 0.93, "Si": 0.0, "Hf": 0.05, "La": 0.0, "Dy": 0.02}, "lowest_empty_state_shares": {"O": 0.48, "Si": 0.12, "Hf": 0.08, "La": 0.31, "Dy": 0.02}, "threshold_shift_V": -1.137, "largest_force_left_eV_per_angstrom": 0.266, "dopants": {"Dy": {"effective_coordination_number": 5.26, "oxygen_bond_angstrom": 2.272, "share_of_its_oxygens_on_Si": 0.67, "share_of_its_oxygens_on_Hf": 0.5}, "La": {"effective_coordination_number": 4.0, "oxygen_bond_angstrom": 2.297, "share_of_its_oxygens_on_Si": 0.67, "share_of_its_oxygens_on_Hf": 0.44}}, "Si_O_Si_bridges": 43, "oxygens_on_one_Si": 10, "O_O_bonds": 0}, "structure_from_the_learned_potentials": {"cell_angstrom": [10.5, 10.5, 28.0], "elements": "O Si Si Si O O O Si O O O Si Si O Si O Si Si Si O Si O O Si O O O Si Si O O O O O Si O O Si O O Si O O O O Si O O Si O O O O Si O Si O O O Si Si O O Si O O O O O O O O O O O O O O O Hf O O O Hf O O O Hf O O Hf O Hf O O O O Hf O O O Hf O O Hf O O Hf Hf Hf O O O Hf O Hf O O O O O Hf Hf Hf Hf O O O Hf Hf O O Hf O O O Hf Hf Hf O Hf O O O La O O O La O Dy O O Dy", "tags": "0011110000011011100100011010011000111010011111001101010011111000110111101221211111121212122121112112222112212112212122121212211112221222112122211111111111", "positions_angstrom": [[3.377, 3.662, 5.925], [4.443, 4.417, 6.909], [7.212, 6.634, 9.052], [3.538, 9.984, 14.39], [7.326, 6.794, 12.868], [1.495, 6.45, 12.603], [4.053, 10.207, 8.374], [3.452, 9.07, 7.371], [10.32, 10.194, 5.739], [0.429, 7.787, 7.022], [9.6, 4.135, 7.237], [0.614, 10.12, 14.008], [3.939, 0.336, 9.889], [0.727, 4.237, 5.281], [6.637, 3.04, 11.637], [3.579, 1.877, 9.728], [8.906, 6.748, 12.434], [1.226, 7.245, 8.37], [0.24, 4.218, 8.355], [1.585, 6.354, 15.16], [5.361, 7.169, 6.853], [0.87, 9.965, 8.194], [9.397, 2.346, 5.248], [9.549, 8.476, 10.115], [0.633, 1.307, 10.105], [4.699, 8.564, 6.467], [8.199, 3.058, 11.207], [9.644, 3.925, 5.65], [10.428, 0.563, 8.869], [0.833, 10.283, 12.397], [9.371, 10.034, 9.649], [4.219, 6.012, 6.786], [7.773, 5.666, 7.881], [6.551, 6.678, 5.861], [1.56, 0.815, 11.369], [5.696, 3.114, 10.337], [10.246, 3.814, 9.809], [0.819, 9.331, 6.693], [6.408, 1.688, 12.489], [2.749, 7.837, 8.209], [1.814, 3.294, 6.128], [8.402, 7.677, 9.323], [4.528, 9.644, 15.648], [4.228, 0.638, 13.465], [6.347, 4.386, 12.512], [0.756, 6.976, 13.978], [6.019, 4.172, 6.516], [0.948, 5.666, 8.467], [5.568, 0.282, 12.557], [5.122, 10.46, 10.951], [9.992, 1.498, 7.615], [9.337, 8.146, 11.7], [1.41, 1.772, 5.718], [4.136, 3.398, 9.93], [2.364, 9.515, 6.243], [7.235, 5.285, 6.371], [0.444, 8.545, 14.209], [3.328, 4.321, 10.948], [0.563, 7.872, 9.748], [9.51, 3.997, 11.239], [6.204, 5.925, 11.979], [4.112, 3.984, 8.434], [5.928, 7.349, 8.381], [10.37, 1.303, 6.034], [6.673, 5.952, 10.405], [2.148, 2.022, 12.175], [1.483, 3.366, 7.726], [6.292, 9.553, 13.255], [2.615, 10.211, 10.648], [9.127, 5.574, 11.347], [4.804, 6.616, 12.171], [8.346, 4.826, 5.255], [3.446, 1.196, 17.133], [3.429, 5.338, 20.935], [10.427, 0.086, 20.932], [10.34, 1.592, 17.018], [6.927, 7.865, 20.744], [3.252, 6.395, 17.264], [1.485, 3.675, 14.934], [3.401, 7.757, 18.66], [10.376, 9.569, 17.093], [1.572, 1.396, 19.0], [9.989, 0.606, 14.537], [10.428, 3.864, 22.32], [10.155, 4.176, 16.816], [8.676, 2.57, 22.692], [8.703, 1.446, 19.055], [1.678, 1.2, 21.214], [5.064, 9.149, 18.483], [5.177, 7.822, 22.7], [3.429, 3.862, 22.317], [5.259, 6.309, 15.375], [5.18, 1.199, 21.214], [10.371, 6.653, 17.215], [1.626, 6.865, 19.222], [5.217, 1.409, 19.033], [3.426, 2.611, 20.731], [8.68, 0.159, 17.466], [5.143, 3.919, 18.786], [1.682, 5.01, 22.751], [3.428, 0.084, 20.928], [8.678, 6.456, 21.231], [1.677, 2.57, 22.685], [6.999, 4.325, 17.044], [1.76, 4.983, 16.575], [8.678, 10.266, 22.748], [10.429, 5.34, 20.939], [6.939, 8.083, 18.556], [10.427, 9.119, 22.327], [1.54, 0.333, 17.232], [5.293, 6.66, 18.944], [5.178, 2.568, 22.686], [10.42, 2.615, 20.733], [8.685, 5.511, 17.525], [5.178, 5.009, 22.75], [0.019, 8.043, 18.56], [10.419, 7.866, 20.745], [8.675, 7.823, 22.706], [7.029, 9.498, 16.82], [6.927, 2.613, 20.732], [6.975, 1.499, 17.086], [8.677, 1.203, 21.217], [6.909, 2.917, 18.595], [5.18, 6.451, 21.228], [6.929, 3.862, 22.319], [2.015, 10.497, 14.96], [2.033, 9.181, 18.213], [8.696, 4.007, 18.942], [5.311, 0.235, 17.302], [3.428, 9.118, 22.323], [6.93, 5.338, 20.936], [1.679, 10.265, 22.745], [10.407, 2.906, 18.605], [5.177, 10.265, 22.746], [1.675, 7.823, 22.698], [8.68, 5.011, 22.752], [5.122, 5.402, 17.091], [3.476, 2.805, 18.501], [6.928, 9.117, 22.326], [1.687, 3.91, 18.459], [1.678, 6.452, 21.228], [6.929, 0.085, 20.932], [3.426, 7.863, 20.743], [8.633, 6.735, 19.14], [3.038, 7.758, 11.52], [9.693, 6.417, 13.813], [3.262, 8.696, 13.494], [7.266, 6.936, 16.947], [9.91, 2.877, 14.828], [8.635, 9.233, 18.864], [6.244, 8.087, 14.947], [10.416, 3.65, 12.518], [3.624, 3.978, 16.75], [2.091, 4.059, 12.756]]}, "structure_after_r2SCAN": {"cell_angstrom": [10.5, 10.5, 28.0], "elements": "O Si Si Si O O O Si O O O Si Si O Si O Si Si Si O Si O O Si O O O Si Si O O O O O Si O O Si O O Si O O O O Si O O Si O O O O Si O Si O O O Si Si O O Si O O O O O O O O O O O O O O O Hf O O O Hf O O O Hf O O Hf O Hf O O O O Hf O O O Hf O O Hf O O Hf Hf Hf O O O Hf O Hf O O O O O Hf Hf Hf Hf O O O Hf Hf O O Hf O O O Hf Hf Hf O Hf O O O La O O O La O Dy O O Dy", "tags": "0011110000011011100100011010011000111010011111001101010011111000110111101221211111121212122121112112222112212112212122121212211112221222112122211111111111", "positions_angstrom": [[3.377, 3.662, 5.925], [4.443, 4.417, 6.909], [7.225, 6.641, 9.043], [3.652, 9.903, 14.134], [7.427, 6.723, 12.78], [1.532, 6.505, 12.129], [4.053, 10.207, 8.374], [3.452, 9.07, 7.371], [10.32, 10.194, 5.739], [0.429, 7.787, 7.022], [9.6, 4.135, 7.237], [0.662, 9.916, 13.955], [3.975, 0.339, 9.881], [0.727, 4.237, 5.281], [6.773, 3.015, 11.556], [3.729, 1.894, 9.764], [8.986, 6.741, 12.308], [1.226, 7.245, 8.37], [0.24, 4.218, 8.355], [1.879, 5.879, 14.491], [5.361, 7.169, 6.853], [0.87, 9.965, 8.194], [9.397, 2.346, 5.248], [9.538, 8.509, 10.071], [0.658, 1.302, 10.086], [4.699, 8.564, 6.467], [8.376, 3.063, 11.347], [9.644, 3.925, 5.65], [10.428, 0.563, 8.869], [0.743, 10.375, 12.392], [9.348, 10.064, 9.624], [4.219, 6.012, 6.786], [7.773, 5.666, 7.881], [6.551, 6.678, 5.861], [1.569, 0.848, 11.373], [5.94, 3.113, 10.173], [10.274, 3.754, 9.78], [0.819, 9.331, 6.693], [6.503, 1.629, 12.314], [2.749, 7.837, 8.209], [1.814, 3.294, 6.128], [8.391, 7.715, 9.276], [4.66, 9.458, 15.342], [4.361, 0.588, 13.28], [6.371, 4.321, 12.44], [0.933, 6.814, 13.623], [6.019, 4.172, 6.516], [0.948, 5.666, 8.467], [5.699, 0.217, 12.386], [5.204, 10.358, 10.818], [9.992, 1.498, 7.615], [9.344, 8.186, 11.652], [1.41, 1.772, 5.718], [4.345, 3.388, 9.904], [2.364, 9.515, 6.243], [7.235, 5.285, 6.371], [0.745, 8.337, 14.074], [3.645, 4.32, 10.974], [0.542, 7.903, 9.704], [9.645, 4.052, 11.227], [6.248, 5.868, 11.957], [4.112, 3.984, 8.434], [5.928, 7.349, 8.381], [10.37, 1.303, 6.034], [6.694, 5.933, 10.376], [2.126, 2.081, 12.163], [1.483, 3.366, 7.726], [6.464, 9.491, 13.016], [2.646, 10.264, 10.66], [9.194, 5.611, 11.177], [4.891, 6.621, 12.176], [8.346, 4.826, 5.255], [3.816, 1.094, 16.723], [3.799, 5.193, 20.483], [10.798, -0.058, 20.48], [10.789, 1.446, 16.652], [7.298, 7.721, 20.293], [3.581, 6.316, 16.742], [1.936, 3.359, 14.767], [3.772, 7.602, 18.216], [10.825, 9.411, 16.76], [1.978, 1.306, 18.632], [9.894, 0.149, 14.623], [10.799, 3.719, 21.869], [10.468, 4.013, 16.382], [9.047, 2.426, 22.24], [9.073, 1.306, 18.556], [2.048, 1.056, 20.762], [5.438, 9.009, 18.054], [5.548, 7.678, 22.248], [3.799, 3.718, 21.865], [5.566, 6.104, 14.941], [5.55, 1.055, 20.763], [10.761, 6.497, 16.723], [1.997, 6.667, 18.752], [5.598, 1.263, 18.588], [3.797, 2.467, 20.279], [9.07, -0.0, 16.891], [5.542, 3.77, 18.376], [2.052, 4.866, 22.299], [3.798, -0.06, 20.477], [9.048, 6.311, 20.78], [2.048, 2.425, 22.233], [7.36, 4.17, 16.593], [2.121, 4.846, 16.243], [9.049, 10.122, 22.296], [10.799, 5.195, 20.487], [7.296, 7.964, 18.118], [10.798, 8.975, 21.875], [1.954, 0.192, 16.958], [5.632, 6.51, 18.499], [5.548, 2.424, 22.235], [10.791, 2.471, 20.282], [9.025, 5.373, 17.061], [5.549, 4.865, 22.298], [0.383, 7.863, 18.124], [10.79, 7.722, 20.294], [9.046, 7.679, 22.255], [7.334, 9.348, 16.337], [7.297, 2.469, 20.28], [7.33, 1.349, 16.616], [9.048, 1.059, 20.765], [7.295, 2.754, 18.139], [5.551, 6.307, 20.776], [7.3, 3.718, 21.868], [2.127, 10.43, 14.723], [2.436, 9.056, 17.929], [9.043, 3.898, 18.509], [5.66, 0.106, 16.876], [3.799, 8.974, 21.872], [7.3, 5.194, 20.485], [2.05, 10.121, 22.294], [10.743, 2.779, 18.2], [5.547, 10.121, 22.294], [2.046, 7.679, 22.247], [9.05, 4.867, 22.3], [5.507, 5.253, 16.672], [3.858, 2.683, 18.095], [7.299, 8.973, 21.874], [2.033, 3.779, 18.052], [2.049, 6.308, 20.777], [7.299, -0.059, 20.48], [3.796, 7.719, 20.291], [9.024, 6.603, 18.67], [3.24, 7.736, 11.233], [9.834, 6.371, 13.627], [3.304, 8.688, 13.181], [7.559, 6.779, 16.521], [10.383, 2.585, 14.532], [8.973, 9.096, 18.331], [6.447, 7.98, 14.643], [10.639, 3.842, 12.457], [3.994, 3.871, 16.389], [2.356, 4.188, 12.725]]}, "notes_on_the_results": {"known_limit": "Where our DFT code holds a lanthanide's 4f shell in the core, it uses pslibrary's PAW files with an added f projector. That projector was set by agreement with VASP, so a repeat in VASP isn't wholly independent. "}, "run_times": ["melt and quench of 2 cells with the learned potential PET-MAD, 64 runs (154 atoms): 1,974 to 5,751 s each on 4 vCPUs (AMD EPYC, Intel Xeon).", "r²SCAN relaxation in our DFT code, 128 runs (154 atoms): 101 to 719 s each on 16 vCPUs (AMD EPYC, Intel Xeon).", "HSE06 single point in our DFT code, 4 runs (154 atoms): 476 to 935 s each on 16 vCPUs (AMD EPYC, Intel Xeon)."]}